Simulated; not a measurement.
{"formula": "BaMgTe2O7", "space_group": "Ama2", "property": "surface energy and band edges", "of": {"face": "(0 5 1)", "terminations": ["MgO2, with Ba at 0.11 Å, O at 1.14 Å, Te at 1.28 Å, O (out of 3 O) at 1.54 Å and TeO3 at 1.93 Å beneath it as cut", "2 O (out of 3 O), with Te at 0.90 Å, Mg at 1.03 Å, BaO2 at 1.22 Å and TeO2 at 1.67 Å beneath it as cut"]}, "method": {"name": "r²SCAN on a slab", "program": "dft"}, "notes": ["The cut isn't flat, but goes round some atoms.", "The cut breaks 14.5 Ba–O (2.80 to 3.00 Å), 1.8 Mg–O (2.05 Å) and 1.8 Te–O (1.97 to 2.32 Å) bonds per nm², besides 1.8 Ba–O (3.60 Å) contacts, for the two new faces together.", "The slab's two sides differ, so its energy and stress are their means, and any pair of numbers is in the order of the terminations.", "The slab is bare and stoichiometric. A learned potential (PET-OMat) chose its cut.", "The values leave out spin–orbit coupling.", "The remaining notes are on the crystal's structure and ground state.", "The gap in r²SCAN is typically 20 to 30% too narrow, by our tests."], "caution": "Some of these results are doubtful; see the notes after them.", "structure": {"cell": {"a": 5.579, "b": 15.279, "c": 7.324}, "sites": [["Ba", "4b", 0.25, 0.2088, 0], ["Mg", "4b", 0.25, 0.1175, 0.4856], ["Te", "4b", 0.25, 0.4221, 0.7383], ["Te", "4b", 0.25, 0.4263, 0.2553], ["O", "4a", 0, 0, 0.125], ["O", "4b", 0.25, 0.364, 0.4975], ["O", "4b", 0.25, 0.4857, 0.9641], ["O", "8c", 0.0057, 0.1439, 0.6879], ["O", "8c", 0.0061, 0.3444, 0.8089]], "relaxed_in": "r²SCAN", "starting_structure": "a measured one from the Crystallography Open Database", "slab": {"atoms": 132, "thickness_A": 16.9, "surface_cell": {"a": 5.58, "b": 19.84, "gamma": 90.0}}}, "values": {"mean_surface_energy_J_per_m2": null, "ionisation_energy_eV": null, "electron_affinity_eV": null}, "ground_state": {"method": "r²SCAN", "program": "dft", "energy_above_hull_meV_per_atom": 0, "magnetic_order": "none"}, "notes_on_the_results": {"notes": ["As cut, the slab has an electric field inside, from a polar cut or from charge that passes between its sides, and it wasn't relaxed. Another termination of this face needn't have one. Such a field tilts a slab's levels, and makes its energy depend on its thickness. So its figures are unreliable, and none is given as a value."], "on_the_method": {"known_error": "None applies, since it gives no value."}}, "run_times": {"this_property": ["The learned potential PET-OMat, first guess at the structure, which DFT may not use (22 atoms): 9 s on 4 vCPUs (Intel Xeon).", "The learned potential PET-OMat, screening and relaxations of candidate slabs, 4 runs (at most 128 atoms): from 2.1 min (1 face) to 5.4 min (13 faces) on 16 vCPUs, summing to 14 min.", "r²SCAN relaxation in a fixed cell, 2 runs (9 k-points, cell with vacuum): 26 s (44 atoms, 6 steps) and 28 s (66 atoms, 2 steps) on 16 vCPUs (AMD EPYC).", "r²SCAN single point, 6 runs: from 31 s (22 atoms, 48 k-points) to 66 s (44 atoms, 12 k-points, cell with vacuum) on 4 vCPUs (AMD EPYC), summing to 4.2 min.", "r²SCAN single point, 13 runs: from 36 s (66 atoms, 12 k-points, cell with vacuum) to 7.7 min (110 atoms, 50 k-points, cell with vacuum) on 16 vCPUs (AMD EPYC), summing to 39 min.", "r²SCAN single point with band energies (66 atoms, 12 k-points, bands at 22 k-points, cell with vacuum): 95 s on 16 vCPUs (AMD EPYC).", "r²SCAN single point with band energies, 2 runs (22 atoms, bands at 1 k-point): 21 s (36 k-points) and 29 s (32 k-points) on 4 vCPUs (AMD EPYC).", "HSE06 single point with band energies (22 atoms, 36 k-points, bands at 1 k-point): 47 s on 16 vCPUs (AMD EPYC).", "HSE06 single point (44 atoms, 6 k-points, cell with vacuum): 11 min on 16 vCPUs (AMD EPYC).", "Together these used 18 vCPU-hours.", "These runs were for 6 cuts of its faces together."]}}